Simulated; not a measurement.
{"fragment": "Mo(CO)(NO)", "formula": "MoCNO2", "face": "Mo(110)", "about": "Part of a network of reactions for the thermal atomic layer deposition of Mo on itself. The slab was cut from the crystal at rev-vdW-DF2's lattice (a = 3.149 Å), and is 6.7 Å thick, with its lowest 50% of atoms held. In rev-vdW-DF2's tests of this slab with Cl, CO and an adatom, a finer k-mesh than the energies' moved an energy of adsorption by up to 0.03 eV (1.5%), a wider cell (where the site was the same) by 0.02 eV (0.8%), and more held layers by 0.02 eV (0.9%), where the percentages are of those energies' mean size. ", "method": "Plane-wave PAW DFT. rev-vdW-DF2 made the structures and vibrations, from starts that learned potentials proposed, and r²SCAN+rVV10, optB88-vdW and RPBE are single points on those structures. optB88-vdW is close kin to rev-vdW-DF2, so their agreement shows little, and RPBE has no dispersion, so it binds large fragments too weakly. A star marks what is adsorbed. Each fragment is alone in its cell on a clean face, where a film that grows is crowded and rough. Energies are electronic, with no zero-point energy unless they say so. The slab is Mo64, with its lowest 32 atoms held, in a cell of 1.12 nm² by 22.5 Å, with a dipole correction. Its k-mesh is 2×2 shifted for structures and 3×3 for energies, which are extrapolated from a Gaussian smearing of 0.2 eV. Each energy had a search for lower electronic states. rev-vdW-DF2's also tested for a magnet, and the other methods have spin only where it found one. Free molecules and solids were relaxed in rev-vdW-DF2 too, in cells and meshes of their own, and each method has one cutoff for them and the slab. Atoms count as bonded within 1.22 times the sum of their covalent radii plus 0.1 Å, and hollows of different stacking aren't told apart. Wavenumbers are with the slab held still, so by the reduced mass the stretch of a bond to one of its atoms is too low, by up to about half where that atom is much the lighter.", "search": "The learned potential PET-MAD relaxed 112 starts, which were made by docking it at random sites. It then tried 96 changes to the lowest. Another learned potential relaxed 144 more starts. DFT relaxed 5 of the proposed structures.", "known_errors": ["Against 9 binding energies of H, O and small molecules on Ru, Rh and Ir, derived from measurements, the mean absolute error was 0.33 eV (29% of the mean size) in rev-vdW-DF2, 0.49 (43%) in r²SCAN+rVV10, 0.33 (29%) in optB88-vdW and 0.29 (25%) in RPBE. In rev-vdW-DF2, all of them were too strong. RPBE's error is mostly that of NH₃ and two alkanes, which it binds too weakly or not at all. In rev-vdW-DF2, 7 differences between them of over 0.2 eV (0.61 on average) were 25% off, and 100% had the right sign. So rev-vdW-DF2 missed our pass mark (0.2 eV and 25%, with differences under 50% off and 85% right in sign). Trends between faces are barely tested. No measured case had a halogen, a precursor or a large ligand, or was on Mo or a compound.", "In all 26 whole reactions that were checked against tabulated enthalpies (of metal halides, carbonyls and RuO₄), all four methods put the way from the gaseous precursor to the film too far uphill, by a mean 1.6 to 1.9 eV a molecule (47% to 57% of the mean size). Their spread doesn't show this error, and how it's shared among the steps is unknown.", "A random 75 early fragments were searched again, about three times as hard and from another seed. In rev-vdW-DF2 that found a state over 0.1 eV lower (3% of a mean formation energy) in 6 of them, by at most 0.8 eV. The larger ones among them had had about 50 to 65 starts on PET-MAD, where later ones have 112."], "first_starts_that_became_something_else_on_PET-MAD": {"MoN(CO)* + O*": 76, "Mo(CO)* + N* + O*": 2, "MoON(CO)*": 1}, "formation_energy_eV": {"reaction": "Mo(solid) + CH4(g) + 2 H2O(g) + NH3(g) → Mo(CO)(NO)* + 5.5 H2(g)", "rev-vdW-DF2": 1.64, "r²SCAN+rVV10": 1.91, "optB88-vdW": 1.46, "RPBE": 2.88, "range": "1.42 eV, 72% of their mean size (0.45 eV without RPBE)", "signs": "agree"}, "in_rev-vdW-DF2": {"bonded": "Mo to 4 Mo; C to 3 Mo; N to 3 Mo; O to 2 Mo", "bonds_to_the_slab_Å": {"Mo1–Mo(s)": [2.44, 2.5, 2.95, 3.0], "C2–Mo(s)": [2.04, 2.34, 2.35], "N4–Mo(s)": [2.04, 2.23, 2.44], "O5–Mo(s)": [2.09, 2.42]}, "own_bonds_Å": {"Mo1–C2": 2.43, "Mo1–O3": 2.05, "C2–O3": 1.3, "Mo1–N4": 2.09, "N4–O5": 1.44}, "bader_charge_e": -1.92, "bader_charges_e": {"Mo1": 0.66, "C2": -0.05, "O3": -1.08, "N4": -0.78, "O5": -0.67}, "work_function_eV": {"clean": 4.84, "with_it": 4.78}, "d_band_centre_of_the_bonded_atoms_when_clean_eV": -0.21, "largest_move_of_a_slab_atom_Å": 0.18, "wavenumbers_cm-1": "100 112 157 190 203 217 264 297 332 376 430 461 498 772 1219", "poses_and_their_eV_above_it_on_the_structures_mesh": [["Mo to 4 Mo; C to 3 Mo; N to 3 Mo; O to 2 Mo", 0.0], ["Mo to 4 Mo; C to 3 Mo; O to 2 Mo (×2); N to 3 Mo", 0.13], ["Mo to 4 Mo; C to 3 Mo; O to 1 Mo; N to 3 Mo; O to 2 Mo", 0.13], ["Mo to 4 Mo; C to 3 Mo; O to 2 Mo (×2); N to 2 Mo", 0.62]], "structure_Å": "Mo1 0.00 0.00 1.93; C2 0.51 -2.35 1.56; O3 0.67 -1.77 2.72; N4 -0.61 1.94 1.44; O5 -1.01 3.28 1.78; Mo(s) -1.90 1.29 0.00; Mo(s) -0.90 -1.25 0.03; Mo(s) 1.02 1.30 0.06; Mo(s) 1.92 -1.24 0.06; Mo(s) 0.10 -3.78 0.16; Mo(s) 0.10 3.85 0.10; Mo(s) -2.66 3.92 0.14"}, "run_times": ["a search for a fragment's poses with the learned potential PET-MAD (69 atoms): 757 s on 16 vCPUs (AMD EPYC).", "relaxations with a learned potential, and not DFT (69 atoms): 9 s on one shared H100.", "rev-vdW-DF2 relaxation of a slab, 6 runs (64 to 69 atoms): 29 to 171 s each on 16 vCPUs (AMD EPYC).", "rev-vdW-DF2 single point on a slab, with a search for lower electronic states, 3 runs (64 to 69 atoms): 19 to 381 s each on 16 vCPUs (AMD EPYC).", "r²SCAN+rVV10 single point on a slab, with a search for lower electronic states, 2 runs (64 to 69 atoms): 123 to 217 s each on 16 vCPUs (AMD EPYC).", "optB88-vdW single point on a slab, with a search for lower electronic states, 2 runs (64 to 69 atoms): 37 to 58 s each on 16 vCPUs (AMD EPYC).", "RPBE single point on a slab, with a search for lower electronic states, 2 runs (64 to 69 atoms): 32 to 46 s each on 16 vCPUs (AMD EPYC).", "rev-vdW-DF2 force constants of an adsorbate by finite differences in the DFT code (69 atoms): 477 s on 16 vCPUs (AMD EPYC)."]}